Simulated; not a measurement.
{"formula": "V8Ru", "space_group": "I4/mmm", "property": "optical response and colour of a metal", "method": {"name": "r²SCAN", "program": "dft", "known_error": "In our tests on 21 metals, its reflectance near 633 nm missed the measured one by 4 percentage points in the median, but by 19 to 28 in copper, TiN and AuAl₂, and in an earlier test by 38 in VN."}, "notes": ["The spectrum is that of independent particles, without local fields or spin–orbit coupling. The free electrons' damping isn't calculated, but taken as 0.1 eV. The transitions between bands are smeared by 0.1 eV, and their lifetimes, which would smooth peaks and dips, are left out.", "A reflectance is a flat surface's at normal incidence, and the colour is that of its mirror reflection in daylight. They and ε are means over polarisations. The film is free-standing and has that mean ε, and the sunlight is AM1.5G. The sphere is far smaller than the wavelength, and a value for a range is a mean over photon energy. The dip is the lowest clear local minimum from 390 to 750 nm, and its place is only rough.", "The lowest plasmon is taken as the first energy at which ε₁ rises through zero with an ε₂ under 2, or under 5 if that zero is sharp. The strongest peak of energy loss can lie far higher. Over 8 eV ε₁ often grazes zero, so the plasmon can be many eV wide, and another zero could have counted. Its energy hasn't been tested against measurement."], "structure": {"cell": {"a": 8.951, "c": 2.962}, "sites": [["V", "8h", 0.3329, 0.3329, 0], ["V", "8i", 0.3349, 0, 0], ["Ru", "2a", 0, 0, 0]], "relaxed_in": "r²SCAN", "starting_structure": "a calculated one from the Open Quantum Materials Database"}, "values": {"unscreened_plasma_energy_of_free_electrons_eV": 5.83, "least_unscreened_plasma_energy_over_polarisations_eV": 5.15, "polarisation_of_plasmon_and_onset": "along c", "lowest_plasmon_eV": 10.67, "interband_onset_eV": null, "reflectance_percent": {"450 nm": 55, "550 nm": 59, "633 nm": 60, "650 nm": 60}, "permittivity_at_633_nm": {"ε1": 2.3, "ε2": 32}, "dip_in_reflectance": {"wavelength_nm": 420, "reflectance_percent": 55}, "interband_ε2": {"0.5 eV": 61, "0.75 eV": 31, "1 eV": 24, "1.25 eV": 24, "1.5 eV": 25, "2 eV": 32, "3 eV": 26, "5 eV": 9.4}, "colour_CIELAB": {"L*": 81, "a*": 0, "b*": 4, "C*": 4}, "sunlight_absorbed_by_an_opaque_piece_percent": 36, "daylight_through_a_10_nm_film_percent": 15, "width_of_hyperbolic_range_eV": 0.0, "absorption_of_a_small_sphere_in_water_um2_per_um3": {"400 to 700 nm": 9.4, "700 to 1350 nm": 4.8}, "mean_interband_ε2_from_800_to_2500_nm": 29}, "ground_state": {"method": "r²SCAN", "program": "dft", "energy_above_hull_meV_per_atom": 3, "magnetic_order": "none"}, "notes_on_the_results": {"notes": ["The free electrons' plasma energy is 5.83 eV (5.1 across c and 7.0 along c). The plasmon is given for light polarised along c, where the crystal conducts best. That polarisation's ε₁ first rises through zero at 1.41 eV, but with an ε₂ of 23 that is too damped to count as a plasmon. The lowest zero that is sharp, or has little loss, is the plasmon at 10.67 eV.", "Up to 8 eV, the mean ε₂ of the transitions between bands has local peaks of 32 at 1.9 eV, 30 at 3.4 eV and 5.2 at 7.1 eV. For light polarised along c, the ε₂ of the transitions between bands is already over 1 at 0.3 eV, the lowest energy that is looked at, so no onset is given. A clear window, in which it stays under 1 just above the plasmon, is looked for only where the plasmon lies under 5 eV.", "The absorption of a small sphere of it in water has no strong, clear peak between 0.5 and 5 eV, but rises to 33 μm² per μm³ by 5 eV. The sphere's plasmon needs ε₁ near −3.5 and a small ε₂.", "From 2.07 eV to 2.52 eV, ε₁ is negative for one polarisation and positive for another. But to count as hyperbolic it has to be larger in size than ε₂ in both, and no such range is 0.05 eV wide. Within that stretch it comes nearest at 2.46 eV, where ε is 1.7 + 25i across c and −1.6 + 23i along c."]}, "run_times": {"this_property": ["r²SCAN single point with independent-particle optics (9 atoms, 648 k-points, 83 empty bands): 8.8 min on 4 vCPUs (AMD EPYC)."]}}